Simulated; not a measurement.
{"formula": "Mn3InC", "space_group": "Pm-3m", "property": "orbital make-up of the electronic states", "method": {"name": "r²SCAN, with Löwdin's projections of the states", "program": "our DFT code", "known_error": "In our tests on 61 crystals, our DFT code and VASP agreed within 0.05 eV on a centre and 1 point on a share nine times in ten, but another choice of orbitals often changes a share by 10 to 60% of itself, and typically moves a centre by 0.1 eV, or by 0.3 for an early metal's d and 0.7 for a metal's p."}, "notes": ["Our DFT code projects the states on free atoms' orbitals, made orthogonal by Löwdin's method, and our own script averages over energy, so counts and shares are approximate.", "A shell's centre is the mean energy of the middle 80% of its filled states, over all its element's atoms, and its marks are the means around their 10% and 90% points. Its count includes its share of the bonds, so a formally empty shell has one too.", "Energies are from the Fermi level, and states are counted down to −12 eV, or −17 for In 5s, In 5p and C 2p. A shell may have gaps between its marks, so its centre is a mean and needn't be a level. Weight in a distant band can pull a mark far out, and the centre too.", "Densities of states are of both spins, and are converged to about 5%, except beside narrow peaks and in dips. Those at the Fermi level are averaged over about 0.1 eV, so beside a steep edge they take in its tail.", "The rest of the states lies in shells that aren't named, such as most elements' outer s, or in no orbital, as between the atoms. Most metals' empty p shells aren't projected on, so their neighbours' counts and shares take in part of that weight.", "These states are calculated without spin–orbit coupling, which would split In 5p.", "The remaining notes are on the crystal's structure and ground state.", "r²SCAN can give a metal moments that are too large, or that the real one lacks, and can choose the wrong order.", "r²SCAN's large moments on Mn made several metals' volumes over 5% too large in our tests."], "caution": "The crystal's structure or ground state is in some doubt; see the notes after the results.", "values": {"filled_shells": {"Mn 3d": {"electrons_per_atom": 5.6, "centre_eV": -3.09, "lower_mark_eV": -5.2, "upper_mark_eV": -1.1}, "In 5s": {"electrons_per_atom": 1.3, "centre_eV": -6.87, "lower_mark_eV": -8.2, "upper_mark_eV": -2.9}, "In 5p": {"electrons_per_atom": 2.7, "centre_eV": -3.38, "lower_mark_eV": -6.7, "upper_mark_eV": -1.0}, "C 2p": {"electrons_per_atom": 3.7, "centre_eV": -4.56, "lower_mark_eV": -6.7, "upper_mark_eV": -1.6}}, "states_at_the_fermi_level_per_eV_per_atom": 0.47, "mean_states_per_eV_per_atom_in_ranges_from_the_fermi_level": {"−1.5 to 0 eV": 0.48, "−0.3 to 0 eV": 0.42, "0 to 0.3 eV": 0.54, "0 to 1.5 eV": 0.74}, "shares_at_the_fermi_level_percent": {"Mn 3d": 74, "In 5p": 9, "C 2p": 7, "In 5s": 1, "the rest": 9}, "states_at_the_fermi_level_per_eV_per_atom_of_its_element": {"Mn 3d": 0.57, "In 5s": 0.03, "In 5p": 0.2, "C 2p": 0.17}}, "structure": {"cell": {"a": 4.085}, "sites": [["Mn", "3c", 0, 0.5, 0.5], ["In", "1a", 0, 0, 0], ["C", "1b", 0.5, 0.5, 0.5]], "relaxed_in": "r²SCAN", "starting_structure": "a calculated one from the Materials Project"}, "ground_state": {"method": "r²SCAN", "program": "our DFT code", "energy_above_hull_meV_per_atom": 0, "magnetic_order": "antiferromagnetic", "kind_of_order_is_decided_in_this_method": false}, "notes_on_the_results": {"notes": ["Within 1.5 eV of the Fermi level the density of states, per eV and atom and averaged over about 0.1 eV, is highest (1.25) at +0.95 eV. It stays above half of that from +0.58 to +1.13 eV. Within 1.5 eV of the Fermi level it is lowest (0.33) at −0.55 eV.", "The remaining notes are on the crystal's structure and ground state.", "The magnetic order is undecided, since the lowest states are too close to rank with confidence.", "In its magnetic order, a distortion strains the crystal by up to 1.9% and shifts atoms by up to 0.02 Å, which is averaged out in the structure that is given."]}, "run_times": {"this_property": ["Our DFT code, r²SCAN single point with density of states (10 atoms, 405 k-points, 2,048-point k-mesh for the density of states, spin-polarised): 36 s on 16 vCPUs (AMD EPYC)."]}}